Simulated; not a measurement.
{"subject": "A step of wet etching: the Si–Si bond of SiH(SiH₃)₂–SiH₃, attacked in water by two HF, with 3 further water molecules", "context": "The cluster is a free molecule that stands for one site of silicon, with no lattice to hold it. The etchant is met in concentrated HF. Clusters and etchants are crossed systematically, so this needn't be a workable etch, and one step's rate isn't a film's etch rate.", "cluster_smiles": "[SiH3][SiH:1]([SiH3])[SiH3:2]", "etchant_smiles": "[FH:3].F", "numbered_atoms": "1 is the centre, 2 leaves it, and 3 or an atom like it attacks. Protons on N, O, S and halogens are free to move, so the names are of the starting forms.", "total_charge": 0, "method": {"search": "A learned potential (OrbMol-v2), with a correction for the solvent that we fitted to DFT, searched at random for the complexes, intermediates and saddles, with protons passing directly or by way of the other molecules. It kept only paths on which the named etchant breaks the named bond, though a water may bind the centre too, and which leave the cluster's other bonds whole. So an attack by another of the molecules, on another bond or on a capping group may be faster. Most of that search ran on a quicker network that we taught to copy the potential, which then refined the lowest. All structures are closed shells, so no path by way of radicals, or of the solid's own electrons and holes, was searched.", "structures_and_vibrations": "B3LYP-D4 in PySCF, in a C-PCM continuum of water with SMD's radii (but at least 2 Å for metals), then converged the lowest candidates, followed each saddle downhill to both its ends by relaxations in short steps, and gave the vibrations, by differences of its forces. Its basis is def2-SVP on H to F, and def2-TZVP on heavier atoms without the main groups' f functions, with diffuse functions on N, chalcogens and halogens. Every structure, vibration and energy here is from DFT or beyond. ", "energies": "Final energies are single points by PySCF, in the def2-TZVPD basis with density fitting, in SMD's continuum of water at 25 °C, with SMD18's radii for Br and I and at least 2 Å for each metal. Elements past Kr have def2's scalar-relativistic core potentials, and there is no other relativity, no spin–orbit coupling and no counterpoise correction. The second continuum is C-PCM, with 1.2 times the van der Waals radii (1.32 Å for H, and at least 2.4 Å for metals) and no surface tensions. The values in a vacuum are on the same structures. There most ions with two or more negative charges don't bind their last electrons, which only the basis holds in. CCSD(T) is a composite estimate of its basis limit in a vacuum, with ωB97M-V's solvation energy added: Hartree–Fock in quadruple zeta, MP2's correlation extrapolated from triple and quadruple zeta (both by PySCF), and Psi4's DLPNO-CCSD(T) less its local MP2 in triple zeta, with its normal cut-offs, but for a tight one on pairs and looser ones on triples. The bases are jun-cc-pV(n+d)Z for H, B to F and Al to Cl, cc-pwCVnZ for the d block, and aug-cc-pwCVnZ less its highest diffuse shell for the heavier p block, with core potentials from Cu on. The d block's outer cores and the heavier p block's d shells are correlated, and other cores are frozen. On 14 small reactions of ours, the local approximation was 0.014 eV (0.6% of their mean size) from canonical CCSD(T) on average, and at most 0.04 eV (3%), and bound every complex a little too weakly.", "charges_and_bond_orders": "Charges, Wiberg's bond orders (both in intrinsic atomic orbitals) and frontier levels are ωB97M-V's in SMD. Atoms are numbered by their lines in that point's own structure, and angles are in degrees.", "free_energies": "A free energy adds to each method's energy the zero-point and thermal terms of a rigid rotor and harmonic oscillator, with Grimme's free-rotor entropy for soft modes, at 1 mol/L. Each state is the lowest arrangement that was found for it, with no symmetry number or entropy of conformers, so values are for one bond. Changes of conformer and of hydrogen bonds, the moves of protons away from an intermediate's centre or within the reactants' and products' complexes, and a metal's uptake of water are all taken to be fast.", "barriers_and_rates": "The barrier is the largest rise in free energy along the path, from the separate reactants, their complex, or any intermediate that is reached before that rise's top. B3LYP-D4, with estimated thermal terms, judges which minima off the path are so reached. But where such a minimum seemed deep enough to raise the barrier, and its way in lay within about 30 kJ/mol of that top, ωB97M-V at 25 °C settles it for all methods. Every method's barrier is along the path that is lowest by ωB97M-V, which needn't be its own lowest. Rates are Eyring's, with no tunnelling or recrossing. The continuum is that of pure water at 25 °C at every temperature, which is a rough stand-in for a hot or concentrated bath, and its own entropy is counted in the energy. Bringing molecules together costs a gas's entropy here, so a barrier from the separate reactants probably grows too fast with temperature, by roughly 15 kJ/mol in 100 K, and these rates give no reliable activation energy."}, "known_errors": "These calculations missed their check against measurements, in every method. On 31 measured rates of molecules in water, ωB97M-V's barriers are 13 kJ/mol (17%) off on average, which is over a hundredfold in rate. It orders 49 of 53 clearly different pairs of molecules' rates rightly, but its differences are about as far off as the measured ones are large. Against 19 etch rates of Si, Ge and their compounds, each taken as one site's barrier, it's 27 kJ/mol (30%) off, and orders only 16 of 21 clear pairs rightly, so it doesn't predict selectivities. Its 22 activation energies are 30 kJ/mol (51%) too low on average. No molecule tested an oxidation, fluoride's attack on Si, or any bond of Si or Ge but Si–O, and nothing tested HfO₂, ZrO₂, a low-k film or any III–V compound but AlN. For Si–Si and Si–H bonds, ωB97M-V's barriers are 4 kJ/mol (5%) off on average against five etch rates of silicon, in baths with no oxidant. In our own tests, three new searches in place of the one, with an earlier and less thorough way of following them up, moved 102 barriers by 4 kJ/mol (6%) on average, 13 of them by over 10, and by at most 26. Converging and vibrating the structures again in a triple-zeta basis on every atom moved 21 smaller cases' barriers by 1.2 kJ/mol (1.4%) on average, and by at most 4. The forces leave out the grid's response. Adding it, on a finer grid, moved 34 structures' free energies by 0.3 kJ/mol on average (0.4% of a typical barrier), and by at most 3.", "separate_reactants": {"about": "The zero of every level is the cluster alone at 1 mol/L, and the etchant together with its waters at 1 mol/L, each in the continuum. That leaves out the coming together of HF and HF from a dilute bath, whose free energy is +4 kJ/mol by ωB97M-V at 1 mol/L, from three waters round each.", "cluster": {"centre": "Si2", "centre's_charge": -0.0, "centre's_neighbours": [{"atoms": "Si2–Si4", "group": "SiH₃, which leaves", "length_ang": 2.346, "bond_order": 1.0, "charge": 0.41}, {"atoms": "Si2–Si1", "group": "SiH₃", "length_ang": 2.346, "bond_order": 1.0, "charge": 0.41, "angle_from_the_leaving_atom": 110}, {"atoms": "Si2–Si3", "group": "SiH₃", "length_ang": 2.346, "bond_order": 1.0, "charge": 0.41, "angle_from_the_leaving_atom": 110}, {"atoms": "Si2–H8", "group": "H", "length_ang": 1.491, "bond_order": 0.96, "charge": -0.09, "angle_from_the_leaving_atom": 109}], "highest_filled_eV": -9.767, "lowest_empty_eV": 1.078}, "etchant_with_its_waters": {"molecules": "2 HF + 3 H₂O", "highest_filled_eV": -11.835}}, "mechanism": "associative: the centre takes a new group, and the bond breaks afterwards", "lowest_path_found": [{"point": "the reactants' complex", "molecules": "Si₄H₁₀ + 2 HF + 3 H₂O", "free_energy_at_25_C_kJ_per_mol": {"ωB97M-V": 31.1, "PBE0-D3(BJ)": 31.1, "r²SCAN-D4": 30.6, "LC-ωPBE-D3(BJ)": 30.4, "CCSD(T)": 34.6, "ωB97M-V in C-PCM": 38.3}, "energy_without_thermal_terms_by_ωB97M-V_kJ_per_mol": -21.9, "centre": "Si2", "centre's_charge": -0.01, "centre's_neighbours": [{"atoms": "Si2–Si4", "group": "SiH₃, which leaves", "length_ang": 2.346, "bond_order": 1.0, "charge": 0.41}, {"atoms": "Si2–Si1", "group": "SiH₃", "length_ang": 2.345, "bond_order": 1.0, "charge": 0.41, "angle_from_the_leaving_atom": 110}, {"atoms": "Si2–Si3", "group": "SiH₃", "length_ang": 2.346, "bond_order": 1.0, "charge": 0.41, "angle_from_the_leaving_atom": 109}, {"atoms": "Si2–H13", "group": "H", "length_ang": 1.485, "bond_order": 0.96, "charge": -0.09, "angle_from_the_leaving_atom": 109}]}, {"point": "saddle 1", "what": "Between the two ends of its descents, Si2–F5 forms, H20 moves from F5 to O8 and H25 moves from O8 to O9.", "unstable_mode_per_cm": "104i", "that_mode_mostly_changes": ["Si2–F5", "O8–H25", "F5–H20"], "free_energy_at_25_C_kJ_per_mol": {"ωB97M-V": 118.2, "PBE0-D3(BJ)": 120.7, "r²SCAN-D4": 118.0, "LC-ωPBE-D3(BJ)": 125.1, "CCSD(T)": 131.8, "ωB97M-V in C-PCM": 130.8}, "energy_without_thermal_terms_by_ωB97M-V_kJ_per_mol": 67.5, "centre": "Si2", "centre's_charge": 0.26, "centre's_neighbours": [{"atoms": "Si2–Si4", "group": "SiH₃, which leaves", "length_ang": 2.341, "bond_order": 0.98, "charge": 0.38}, {"atoms": "Si2–Si1", "group": "SiH₃", "length_ang": 2.412, "bond_order": 0.89, "charge": 0.25, "angle_from_the_leaving_atom": 96}, {"atoms": "Si2–Si3", "group": "SiH₃", "length_ang": 2.343, "bond_order": 0.97, "charge": 0.41, "angle_from_the_leaving_atom": 120}, {"atoms": "Si2–F5", "group": "F", "length_ang": 2.078, "bond_order": 0.18, "charge": -0.69, "hydrogen_bonds_accepted": 1, "angle_from_the_leaving_atom": 89}, {"atoms": "Si2–H13", "group": "H", "length_ang": 1.507, "bond_order": 0.84, "charge": -0.17, "angle_from_the_leaving_atom": 118}], "other_changing_bonds": [{"atoms": "F5–H20", "length_ang": 1.498, "bond_order": 0.17}, {"atoms": "O8–H25", "length_ang": 1.355, "bond_order": 0.3}, {"atoms": "O9–H25", "length_ang": 1.099, "bond_order": 0.54}]}, {"point": "intermediate 1", "what": "an adduct", "molecules": "Si₄H₁₀F⁻ + HF + H₃O⁺ + 2 H₂O", "free_energy_at_25_C_kJ_per_mol": {"ωB97M-V": 106.0, "PBE0-D3(BJ)": 103.7, "r²SCAN-D4": 98.5, "LC-ωPBE-D3(BJ)": 109.4, "CCSD(T)": 123.7, "ωB97M-V in C-PCM": 127.7}, "energy_without_thermal_terms_by_ωB97M-V_kJ_per_mol": 51.1, "centre": "Si2", "centre's_charge": 0.38, "centre's_neighbours": [{"atoms": "Si2–Si4", "group": "SiH₃, which leaves", "length_ang": 2.344, "bond_order": 0.96, "charge": 0.36}, {"atoms": "Si2–Si1", "group": "SiH₃", "length_ang": 2.345, "bond_order": 0.96, "charge": 0.36, "angle_from_the_leaving_atom": 121}, {"atoms": "Si2–Si3", "group": "SiH₃", "length_ang": 2.348, "bond_order": 0.96, "charge": 0.36, "angle_from_the_leaving_atom": 120}, {"atoms": "Si2–F5", "group": "F", "length_ang": 1.777, "bond_order": 0.36, "charge": -0.69, "hydrogen_bonds_accepted": 0, "angle_from_the_leaving_atom": 95}, {"atoms": "Si2–H13", "group": "H", "length_ang": 1.694, "bond_order": 0.54, "charge": -0.33, "angle_from_the_leaving_atom": 84}]}, {"point": "saddle 2", "what": "Between the two ends of its descents, Si2–Si4 breaks and H22 moves from O7 to Si4.", "unstable_mode_per_cm": "331i", "that_mode_mostly_changes": ["Si4–H22", "O7–H22"], "free_energy_at_25_C_kJ_per_mol": {"ωB97M-V": 133.0, "PBE0-D3(BJ)": 139.8, "r²SCAN-D4": 133.3, "LC-ωPBE-D3(BJ)": 148.6, "CCSD(T)": 148.9, "ωB97M-V in C-PCM": 147.7}, "energy_without_thermal_terms_by_ωB97M-V_kJ_per_mol": 84.1, "centre": "Si2", "centre's_charge": 0.68, "centre's_neighbours": [{"atoms": "Si2–Si4", "group": "SiH₃, which leaves", "length_ang": 3.294, "bond_order": 0.13, "charge": -0.11}, {"atoms": "Si2–Si1", "group": "SiH₃", "length_ang": 2.353, "bond_order": 0.97, "charge": 0.37, "angle_from_the_leaving_atom": 83}, {"atoms": "Si2–Si3", "group": "SiH₃", "length_ang": 2.352, "bond_order": 0.97, "charge": 0.37, "angle_from_the_leaving_atom": 84}, {"atoms": "Si2–F5", "group": "F", "length_ang": 1.67, "bond_order": 0.55, "charge": -0.61, "hydrogen_bonds_accepted": 0, "angle_from_the_leaving_atom": 164}, {"atoms": "Si2–H13", "group": "H", "length_ang": 1.484, "bond_order": 0.91, "charge": -0.14, "angle_from_the_leaving_atom": 61}], "other_changing_bonds": [{"atoms": "Si4–H22", "length_ang": 2.027, "bond_order": 0.35}, {"atoms": "O7–H22", "length_ang": 1.112, "bond_order": 0.53}]}, {"point": "the products' complex", "molecules": "Si₃H₇F + SiH₄ + HF + 3 H₂O", "free_energy_at_25_C_kJ_per_mol": {"ωB97M-V": -38.8, "PBE0-D3(BJ)": -6.3, "r²SCAN-D4": -23.7, "LC-ωPBE-D3(BJ)": -21.3, "CCSD(T)": -25.8, "ωB97M-V in C-PCM": -30.8}, "energy_without_thermal_terms_by_ωB97M-V_kJ_per_mol": -85.0, "centre": "Si2", "centre's_charge": 0.72, "centre's_neighbours": [{"atoms": "Si2–Si4", "group": "SiH₄, which leaves", "length_ang": 4.063, "bond_order": 0, "charge": 0.58}, {"atoms": "Si2–Si1", "group": "SiH₃", "length_ang": 2.351, "bond_order": 0.97, "charge": 0.37}, {"atoms": "Si2–Si3", "group": "SiH₃", "length_ang": 2.353, "bond_order": 0.97, "charge": 0.36}, {"atoms": "Si2–F5", "group": "F", "length_ang": 1.663, "bond_order": 0.56, "charge": -0.61, "hydrogen_bonds_accepted": 0}, {"atoms": "Si2–H13", "group": "H", "length_ang": 1.483, "bond_order": 0.93, "charge": -0.14}]}], "barrier": {"at_25_C_kJ_per_mol": {"ωB97M-V": 133.0, "PBE0-D3(BJ)": 139.8, "r²SCAN-D4": 133.3, "LC-ωPBE-D3(BJ)": 148.6, "CCSD(T)": 148.9, "ωB97M-V in C-PCM": 147.7}, "range_over_the_methods_kJ_per_mol": 15.9, "that_range_as_percent_of_ωB97M-V's_barrier": 12, "by_ωB97M-V_it_runs": "from the separate reactants to saddle 2", "its_parts_by_ωB97M-V_kJ_per_mol": {"energy_in_a_vacuum": 161.9, "the_continuum": -77.8, "zero_point_energy": -1.9, "thermal_enthalpy": 1.5, "minus_T_times_entropy": 49.2}, "the_same_rise_by_the_structures'_B3LYP-D4_kJ_per_mol": 153.1}, "rates": [{"celsius": 25, "barrier_by_ωB97M-V_kJ_per_mol": 133.0, "log10_of_the_rate_per_second_with_1_mol_per_L_of_etchant_with_its_parts_together": {"ωB97M-V": -10.5, "PBE0-D3(BJ)": -11.7, "r²SCAN-D4": -10.6, "LC-ωPBE-D3(BJ)": -13.2, "CCSD(T)": -13.3, "ωB97M-V in C-PCM": -13.1}}, {"celsius": 80, "barrier_by_ωB97M-V_kJ_per_mol": 142.3, "log10_of_the_rate_per_second_with_1_mol_per_L_of_etchant_with_its_parts_together": {"ωB97M-V": -8.2, "PBE0-D3(BJ)": -9.2, "r²SCAN-D4": -8.2, "LC-ωPBE-D3(BJ)": -10.5, "CCSD(T)": -10.5, "ωB97M-V in C-PCM": -10.4}}], "net_reaction": {"about": "That bond's reaction with the neutral reagent, between separate molecules in the continuum with no explicit water, each at 1 mol/L but for water, which is pure. Against eight measured equilibria, ωB97M-V's net reactions are 28 kJ/mol (109%) too favourable for the four in which HF replaces a borate's OH, and 6 (47%) off on average for the rest. Against the NBS tables (Wagman et al., J. Phys. Chem. Ref. Data 11, Suppl. 2, 1982), ωB97M-V in SMD hydrates a lone HF 14 kJ/mol (43%) too weakly, and a water 4 kJ/mol (16%) too strongly, which by itself makes the side with HF too high.", "smiles": "F + [SiH3][SiH]([SiH3])[SiH3] >> F[SiH]([SiH3])[SiH3] + [SiH4]", "free_energy_at_25_C_kJ_per_mol": {"ωB97M-V": -92.4, "PBE0-D3(BJ)": -68.5, "r²SCAN-D4": -85.0, "LC-ωPBE-D3(BJ)": -76.4, "CCSD(T)": -84.6, "ωB97M-V in C-PCM": -93.7}, "energy_without_thermal_terms_by_ωB97M-V_kJ_per_mol": -83.6}, "other_saddles_or_held_points": {"about": "These are the structures' own B3LYP-D4 energies, with no thermal terms, above the reactants' complex. None is on the paths above.", "list": [{"between": ["the reactants' complex", "the products' complex"], "is_a_saddle": true, "energy_kJ_per_mol": 116.5, "changing_bonds_ang": ["Si–Si 3.35", "Si–H 2.10", "F–H 1.04", "O–H 1.07", "O–H 1.35"]}, {"between": ["the products' complex", "an intermediate with the bond broken and a new group on the centre"], "is_a_saddle": true, "energy_kJ_per_mol": 128.5, "changing_bonds_ang": ["Si–H 1.96", "O–H 1.14", "O–H 1.40", "O–H 1.08"]}]}, "starts_in_the_search": 8338, "series": ["Si–SiH₃, with H or SiH₃ on the centre, in which what changes is the number of SiH₃ groups on the centre", "SiH–SiH₃, with SiH₃ or GeH₃ on the centre, in which what changes is the number of GeH₃ groups on the centre", "MH with three M′H₃ groups, one of which leaves, in which what changes is the elements M and M′", "SiH–SiH₃, with SiH₃ or OSiH₃ on the centre, in which what changes is the number of OSiH₃ groups on the centre", "SiH(SiH₃)₂–SiH₃ with each etchant"], "structures_ang": {"the separate cluster": ["Si -0.854 -2.035 -0.219", "Si -0.554 0.232 0.304", "Si -0.176 1.452 -1.663", "Si 1.281 0.477 1.745", "H 0.366 -2.557 -0.890", "H -1.093 -2.835 1.012", "H -2.010 -2.222 -1.136", "H -1.780 0.748 0.977", "H 1.048 0.942 -2.337", "H 0.017 2.896 -1.365", "H -1.322 1.314 -2.602", "H 1.491 1.907 2.096", "H 1.077 -0.292 3.001", "H 2.510 -0.028 1.078"], "the reactants' complex": ["Si -1.437 -1.491 -1.829", "Si -1.077 -0.670 0.338", "Si 0.333 -2.127 1.517", "Si -3.127 -0.493 1.466", "F 2.818 0.476 1.191", "F 0.518 3.320 -0.609", "O 2.413 -0.198 -1.437", "O 1.355 2.324 1.736", "O 0.696 1.638 -2.303", "H -0.147 -1.738 -2.526", "H -2.180 -2.777 -1.757", "H -2.236 -0.534 -2.638", "H -0.456 0.677 0.258", "H 1.563 -2.439 0.744", "H -0.390 -3.403 1.769", "H 0.724 -1.548 2.829", "H -2.928 0.004 2.854", "H -3.782 -1.826 1.537", "H -4.043 0.443 0.762", "H 0.602 2.599 -1.355", "H 1.007 2.704 0.894", "H 2.566 -0.026 -0.483", "H 2.042 -1.094 -1.477", "H 2.190 1.244 1.428", "H 0.575 2.005 2.218", "H 1.340 0.929 -2.003", "H 1.060 2.003 -3.125"], "saddle 1": ["Si 1.720 1.695 -2.368", "Si 1.334 -0.112 -0.818", "Si 3.512 -0.966 -0.674", "Si 0.492 1.217 0.915", "F 0.949 -1.798 0.333", "F -2.054 -0.619 -1.805", "O -3.403 1.129 2.001", "O -1.055 -2.243 1.783", "O -2.959 -1.088 0.753", "H 0.502 2.504 -2.695", "H 2.734 2.684 -1.886", "H 2.236 1.220 -3.692", "H 0.352 -0.807 -1.726", "H 3.596 -2.295 -1.339", "H 4.512 -0.079 -1.333", "H 3.939 -1.138 0.741", "H 0.318 0.532 2.223", "H 1.413 2.369 1.124", "H -0.829 1.786 0.524", "H -0.231 -2.062 1.217", "H -1.098 -0.666 -1.762", "H -4.318 1.440 1.904", "H -2.854 1.846 1.643", "H -0.867 -1.870 2.659", "H -2.106 -1.589 1.231", "H -2.701 -0.888 -0.174", "H -3.136 -0.199 1.222"], "intermediate 1": ["Si 1.097 -2.786 -0.843", "Si 1.736 -0.626 -0.193", "Si 2.392 -0.341 2.044", "Si 1.134 1.245 -1.470", "F 3.394 -0.737 -0.825", "F -2.241 2.674 0.944", "O -2.189 -0.801 -0.695", "O -2.890 1.502 -1.225", "O -0.997 0.997 2.080", "H -0.046 -2.738 -1.802", "H 0.621 -3.562 0.339", "H 2.168 -3.597 -1.492", "H 0.148 -0.514 0.384", "H 2.161 1.059 2.502", "H 1.604 -1.222 2.953", "H 3.833 -0.637 2.292", "H 0.649 2.340 -0.582", "H 2.216 1.823 -2.320", "H 0.001 0.915 -2.384", "H -2.574 0.481 -1.034", "H -2.648 2.040 -0.404", "H -2.094 -1.354 -1.488", "H -1.285 -0.757 -0.290", "H -2.362 1.850 -1.967", "H -0.549 0.399 1.421", "H -1.691 1.927 1.459", "H -1.587 0.420 2.594"], "saddle 2": ["Si -2.871 -0.072 0.631", "Si -1.928 1.622 -0.703", "Si 0.126 1.327 -1.810", "Si -0.021 2.109 1.939", "F -3.030 1.821 -1.941", "F 3.352 -0.730 0.437", "O 0.863 -0.790 1.320", "O 0.135 -2.457 -0.601", "O 2.747 -2.174 -1.379", "H -4.023 -0.673 -0.101", "H -1.921 -1.160 0.955", "H -3.391 0.508 1.896", "H -1.984 2.936 -0.015", "H -0.133 1.271 -3.278", "H 0.818 0.078 -1.423", "H 1.024 2.481 -1.551", "H 0.416 3.388 1.273", "H -1.273 2.548 2.655", "H 0.952 2.059 3.100", "H 3.222 -3.021 -1.367", "H -0.546 -2.166 -1.230", "H 0.402 0.222 1.330", "H 1.826 -0.686 1.084", "H 0.469 -1.373 0.597", "H -0.172 -3.316 -0.266", "H 3.144 -1.366 -0.358", "H 1.797 -2.387 -1.195"], "the products' complex": ["Si -1.641 -1.192 -1.680", "Si 0.620 -0.550 -1.607", "Si 1.144 1.144 -0.061", "Si -1.040 2.682 -3.426", "F 0.959 0.097 -3.101", "F 0.099 -1.683 0.742", "O -1.268 -0.758 2.424", "O 0.614 -0.546 4.242", "O 2.254 -1.853 2.467", "H -1.788 -2.657 -1.482", "H -2.412 -0.486 -0.625", "H -2.234 -0.841 -2.999", "H 1.546 -1.705 -1.528", "H -0.054 1.507 0.739", "H 1.612 2.361 -0.778", "H 2.221 0.707 0.866", "H 0.353 3.171 -3.543", "H -1.975 3.833 -3.499", "H -1.342 1.734 -4.525", "H 0.482 -1.087 5.036", "H -1.568 0.127 2.159", "H -1.223 2.004 -2.119", "H -0.566 -1.244 1.501", "H -0.628 -0.624 3.194", "H 1.297 -1.025 3.707", "H 1.583 -1.850 1.751", "H 2.956 -1.266 2.146"]}, "run_times": ["search by a learned potential (OrbMol-v2) plus a model of solvation (27 atoms): 798 s on 32 vCPUs (Intel Xeon).", "convergence of saddles, with the descents to their ends, by B3LYP-D4 in C-PCM water, in PySCF, 6 runs (27 atoms): 494 to 1,585 s each on 8 vCPUs (AMD EPYC, Intel Xeon).", "relaxation of the lowest candidates by B3LYP-D4 in C-PCM water, in PySCF, 3 runs (27 atoms): 413 to 552 s each on 8 vCPUs (AMD EPYC, Intel Xeon).", "vibrations by B3LYP-D4 in C-PCM water, in PySCF, 6 runs (14 to 27 atoms): 98 to 806 s each on 16 vCPUs (AMD EPYC, Intel Xeon).", "def2-TZVPD single points in PySCF, in four functionals in SMD water, and in ωB97M-V also in C-PCM and a vacuum, 13 runs (2 to 27 atoms): 11 to 960 s each on 4 vCPUs (AMD EPYC).", "search by a learned potential (OrbMol-v2) plus a model of solvation, 3 runs (11 to 14 atoms): 21 to 159 s each on 16 vCPUs (AMD EPYC).", "relaxation of the lowest candidates by B3LYP-D4 in C-PCM water, in PySCF, 5 runs (2 to 14 atoms): 12 to 132 s each on 4 vCPUs (AMD EPYC).", "vibrations by B3LYP-D4 in C-PCM water, in PySCF, 4 runs (2 to 13 atoms): 7 to 182 s each on 4 vCPUs (AMD EPYC).", "search by a learned potential (OrbMol-v2) plus a model of solvation, 2 runs (2 to 5 atoms): 11 to 16 s each on 4 vCPUs (AMD EPYC)."]}